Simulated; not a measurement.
{"formula": "Sr2Sn3", "space_group": "Immm", "property": "Mössbauer parameters", "of": {"nucleus": "119Sn"}, "method": {"name": "r²SCAN", "program": "dft", "known_error": "In our tests its isomer shifts missed 27 measured ones by 0.12 mm/s on average, and its splittings were typically a quarter off, and too large for tin(II)."}, "notes": ["The parameters are for atoms at rest. Velocities are for the γ ray of 23.87 keV. The splitting has the sign of eQVzz, for the excited level's tabulated quadrupole moment Q of −132 mb (Stone, IAEA, INDC(NDS)-0833, 2021). A site's number counts its element's sites in the structure's order.", "The isomer shift is against CaSnO₃ or SnO₂, from the density at the nucleus by a straight line that is fitted to the measured shifts of 27 sites. How well it ranks similar crystals hasn't been tested.", "Spin–orbit coupling is left out, which can move the gradients at and beside Sn. In our tests it moved some heavy elements' by next to nothing, and Bi's in Bi₂Se₃ by over half."], "structure": {"cell": {"a": 4.652, "b": 6.994, "c": 10.084}, "sites": [["Sr", "4i", 0, 0, 0.2825], ["Sn", "2b", 0, 0.5, 0.5], ["Sn", "4g", 0, 0.2888, 0]], "relaxed_in": "r²SCAN", "starting_structure": "a calculated one from the Alexandria database"}, "values": {"sites": {"Sn1": {"isomer_shift_mm_per_s": 2.35, "quadrupole_splitting_mm_per_s": 1.49, "Vzz_1e21_V_per_m2": -17.4, "asymmetry": 0.48, "Vzz_axis": "along c"}, "Sn2": {"isomer_shift_mm_per_s": 2.21, "quadrupole_splitting_mm_per_s": 1.92, "Vzz_1e21_V_per_m2": -22.6, "asymmetry": 0.39, "Vzz_axis": "along c"}}, "mean_isomer_shift_mm_per_s": 2.25}, "ground_state": {"method": "r²SCAN", "program": "dft", "energy_above_hull_meV_per_atom": 81, "magnetic_order": "none"}, "notes_on_the_results": {"notes": ["By Löwdin's projections, Sn1's valence shell holds 1.46 s and 2.64 p electrons, of which the p orbital along the axis of Vzz holds 1.10 electrons, and the two across it 0.77 each on average; Sn2's valence shell holds 1.40 s and 2.87 p electrons, of which the p orbital along the axis of Vzz holds 1.20 electrons, and the two across it 0.84 each on average. These counts move charge from anions to cations, so they compare only between sites with like neighbours, and to about 0.03 electron. In our tests such counts followed large changes of a gradient, but not always those of about 10%. In a few test crystals an s electron was worth about +3.6 mm/s of shift, and a p electron −0.4.", "The remaining notes are on the crystal's structure and ground state.", "Another structure of this formula, one built by analogy in space group P4/mbm, lies 27 meV per atom below the crystal."]}, "run_times": {"this_property": ["r²SCAN single point with electric field gradients (5 atoms, 2,304 k-points): 16 s on 16 vCPUs (Intel Xeon).", "r²SCAN single point with electric field gradients (5 atoms, 1,215 k-points): 13 s on 4 vCPUs (AMD EPYC).", "r²SCAN single point (5 atoms, 576 k-points): 11 s on 4 vCPUs (AMD EPYC).", "Together these used 5.9 vCPU-minutes."]}}